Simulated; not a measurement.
{"series": "Mn through monolayer h-BN with no defect, under biaxial tension", "what_changes": "the strain", "about": "These values are gathered from the members' own records, and the series may have further members that aren't given here. A pair of members is compared in the methods that have both. The methods disagree on it if two put it in opposite orders, each by more than any stated margin, and it's otherwise too close to tell if one is within that margin. Signs are counted likewise. A percentage is null where the mean size is within the margin. Agreement between methods doesn't show that they're right.", "quantities": [{"quantity": "the barrier for one neutral atom to pass through, from where it lands on the upper face (0 where it falls into the opening; a low one can hide a deep trap, as it leaves out the energy to get away), in eV", "methods_and_checks": ["Plane-wave PAW DFT in our DFT code, on a neutral, free-standing sheet. r²SCAN+rVV10 (in TaS₂ and NbS₂, rev-vdW-DF2) relaxed the minima and paths, which the learned potential PET-MAD-S 1.6 proposed, and the other functionals are single points at its structures. The barriers are unchecked, as we found no measured one for a metal's passage through a known opening. Against related measurements, mostly on supported sheets or bulk crystals, r²SCAN+rVV10 missed two of our marks. Taking a top under the free atom's energy plus 0.3 eV as passable, it gave 4 of 5 reported outcomes (3 of them inferred with DFT's help), but not the only one that was blocked, Au at bilayer silica. For K on graphene it gave a binding 46% (0.46 eV) stronger, and a height just over 7% lower, than those on graphite, against marks of 25% and 7%. It met our marks on 6 bond lengths in graphene's holes (1.2% off on average; 4 are EXAFS fits of N-doped carbon powders) and on adatoms' sites and magnetism (5 of 6 right, but not Co's site). The search can miss a lower path or minimum. A second one, with other random starts and twice the effort, moved 5 of 58 random cases' barriers by over 0.1 eV: one down by 0.4 eV (53%), and four up by 8 to 14%. Another learned potential led DFT to a barrier over 0.1 eV lower in 2 of 27 (by 4 to 5%), and to such a deeper minimum in 1 of 28 (by 7% of its binding). Cells about twice as large moved 10 barriers by 0.05 eV on average (1.5% of their mean, but 45% of the smallest), and their binding energies by up to 7%, though the cases that depend most on the k-mesh weren't among them. In 4 cases VASP, on the same structures, differed by up to 0.02 eV in the barrier (at most 8%) and up to 0.13 eV in the binding energy (29% of that one)."], "members": [{"member": "0%", "note": "In r²SCAN+rVV10 the cell's moment is 5 μB at the upper landing and 3 at the top, so the barrier assumes that the spin changes freely on the way.", "r²SCAN+rVV10": 6.21, "HSE06+rVV10": 7.31, "rev-vdW-DF2": 5.76, "RPBE": 5.92}, {"member": "2%", "r²SCAN+rVV10": 5.59, "HSE06+rVV10": 6.26, "rev-vdW-DF2": 5.54, "RPBE": 5.87}, {"member": "4%", "note": "In r²SCAN+rVV10 the cell's moment is 5 μB at the upper landing and 3 at the top, so the barrier assumes that the spin changes freely on the way.", "r²SCAN+rVV10": 4.76, "HSE06+rVV10": 5.52, "rev-vdW-DF2": 4.5, "RPBE": 4.95}, {"member": "6%", "note": "In r²SCAN+rVV10 the cell's moment is 5 μB at the upper landing and 3 at the top, so the barrier assumes that the spin changes freely on the way.", "r²SCAN+rVV10": 2.86, "HSE06+rVV10": 3.39, "rev-vdW-DF2": 2.69, "RPBE": 3.48}], "agreement": {"margin": 0.1, "all methods": {"on_each_member's_sign": {"agree": 4, "disagree": 0}, "on_each_pair's_order": {"agree": 5, "disagree": 0, "too_close_to_tell": 1}}, "HSE06+rVV10 against r²SCAN+rVV10": {"on_each_member's_sign": {"agree": 4, "disagree": 0}, "on_each_pair's_order": {"agree": 6, "disagree": 0}, "mean_difference": 0.765, "mean_absolute_difference_as_percent_of_the_mean_size": 15.8, "mean_absolute_difference_in_changes_between_members_as_percent_of_their_mean_size": 16.5}, "rev-vdW-DF2 against r²SCAN+rVV10": {"on_each_member's_sign": {"agree": 4, "disagree": 0}, "on_each_pair's_order": {"agree": 6, "disagree": 0}, "mean_difference": -0.232, "mean_absolute_difference_as_percent_of_the_mean_size": 4.8, "mean_absolute_difference_in_changes_between_members_as_percent_of_their_mean_size": 11.9}, "RPBE against r²SCAN+rVV10": {"on_each_member's_sign": {"agree": 4, "disagree": 0}, "on_each_pair's_order": {"agree": 5, "disagree": 0, "too_close_to_tell": 1}, "mean_difference": 0.2, "mean_absolute_difference_as_percent_of_the_mean_size": 7.1, "mean_absolute_difference_in_changes_between_members_as_percent_of_their_mean_size": 25.9}}}, {"quantity": "the atom's binding energy in the deepest minimum that was found at the opening with the sheet's atoms in their places, from the free atom (positive where it binds), in eV", "methods_and_checks": ["Plane-wave PAW DFT in our DFT code, on a neutral, free-standing sheet. r²SCAN+rVV10 (in TaS₂ and NbS₂, rev-vdW-DF2) relaxed the minima and paths, which the learned potential PET-MAD-S 1.6 proposed, and the other functionals are single points at its structures. The barriers are unchecked, as we found no measured one for a metal's passage through a known opening. Against related measurements, mostly on supported sheets or bulk crystals, r²SCAN+rVV10 missed two of our marks. Taking a top under the free atom's energy plus 0.3 eV as passable, it gave 4 of 5 reported outcomes (3 of them inferred with DFT's help), but not the only one that was blocked, Au at bilayer silica. For K on graphene it gave a binding 46% (0.46 eV) stronger, and a height just over 7% lower, than those on graphite, against marks of 25% and 7%. It met our marks on 6 bond lengths in graphene's holes (1.2% off on average; 4 are EXAFS fits of N-doped carbon powders) and on adatoms' sites and magnetism (5 of 6 right, but not Co's site). The search can miss a lower path or minimum. A second one, with other random starts and twice the effort, moved 5 of 58 random cases' barriers by over 0.1 eV: one down by 0.4 eV (53%), and four up by 8 to 14%. Another learned potential led DFT to a barrier over 0.1 eV lower in 2 of 27 (by 4 to 5%), and to such a deeper minimum in 1 of 28 (by 7% of its binding). Cells about twice as large moved 10 barriers by 0.05 eV on average (1.5% of their mean, but 45% of the smallest), and their binding energies by up to 7%, though the cases that depend most on the k-mesh weren't among them. In 4 cases VASP, on the same structures, differed by up to 0.02 eV in the barrier (at most 8%) and up to 0.13 eV in the binding energy (29% of that one)."], "members": [{"member": "0%", "r²SCAN+rVV10": 0.17, "HSE06+rVV10": 0.18, "rev-vdW-DF2": 0.16, "RPBE": -0.07}, {"member": "2%", "r²SCAN+rVV10": 0.16, "HSE06+rVV10": 0.17, "rev-vdW-DF2": 0.16, "RPBE": -0.08}, {"member": "4%", "r²SCAN+rVV10": 0.16, "HSE06+rVV10": 0.17, "rev-vdW-DF2": 0.16, "RPBE": -0.08}, {"member": "6%", "r²SCAN+rVV10": 0.16, "HSE06+rVV10": 0.17, "rev-vdW-DF2": 0.16, "RPBE": -0.08}], "agreement": {"margin": 0.1, "all methods": {"on_each_member's_sign": {"agree": 0, "disagree": 0, "too_close_to_tell": 4}, "on_each_pair's_order": {"agree": 0, "disagree": 0, "too_close_to_tell": 6}}, "HSE06+rVV10 against r²SCAN+rVV10": {"on_each_member's_sign": {"agree": 4, "disagree": 0}, "on_each_pair's_order": {"agree": 0, "disagree": 0, "too_close_to_tell": 6}, "mean_difference": 0.01, "mean_absolute_difference_as_percent_of_the_mean_size": 6.2, "mean_absolute_difference_in_changes_between_members_as_percent_of_their_mean_size": null}, "rev-vdW-DF2 against r²SCAN+rVV10": {"on_each_member's_sign": {"agree": 4, "disagree": 0}, "on_each_pair's_order": {"agree": 0, "disagree": 0, "too_close_to_tell": 6}, "mean_difference": -0.0025, "mean_absolute_difference_as_percent_of_the_mean_size": 1.5, "mean_absolute_difference_in_changes_between_members_as_percent_of_their_mean_size": null}, "RPBE against r²SCAN+rVV10": {"on_each_member's_sign": {"agree": 0, "disagree": 0, "too_close_to_tell": 4}, "on_each_pair's_order": {"agree": 0, "disagree": 0, "too_close_to_tell": 6}, "mean_difference": -0.24, "mean_absolute_difference_as_percent_of_the_mean_size": 147.7, "mean_absolute_difference_in_changes_between_members_as_percent_of_their_mean_size": null}}}]}